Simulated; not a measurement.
{"formula": "Mn3CrSe6", "space_group": "R3", "property": "electric field gradients and quadrupole couplings", "method": {"name": "r²SCAN", "program": "dft", "known_error": "In our tests on 74 crystals, none a known magnet or with a U, 83 quadrupole couplings lay typically 10% from the measured ones, but small ones can be far off, and in four salts with nearly degenerate d orbitals Fe's Mössbauer splittings were mostly 1.6 to 3 times too large."}, "notes": ["The gradients are for atoms at rest. Vzz is the tensor's principal value of largest size. A coupling is the size of eQVzz/h, for the isotope's tabulated quadrupole moment Q (Stone, IAEA, INDC(NDS)-0833, 2021). A site's number counts its element's sites in the structure's order.", "The gradients are those of the magnetic state, whose order, uneven filling of the orbitals or slight distortion can give a site a gradient or an asymmetry that the structure's symmetry forbids. Where it makes a site's atoms differ, the largest is given. An NQR line leaves out the hyperfine field of that order, which would split it.", "The remaining notes are on the crystal's structure and ground state.", "Without a U, r²SCAN can turn an insulating sulfide or selenide with moments into a metal, as r²SCAN did GaV₄S₈ in our tests, though most such metals had no gap in HSE06 either.", "r²SCAN can give a metal moments that are too large, or that the real one lacks, and can choose the wrong order."], "caution": "Some of these results are doubtful; see the notes after them.", "values": {"sites": {"Mn1": {"Vzz_1e21_V_per_m2": 0.06, "asymmetry": 0.0, "Vzz_axis": "along c", "isotope": "55Mn", "quadrupole_coupling_size_MHz": 0.495, "highest_NQR_line_MHz": 0.149}, "Mn2": {"Vzz_1e21_V_per_m2": 0.06, "asymmetry": 0.0, "Vzz_axis": "along c", "isotope": "55Mn", "quadrupole_coupling_size_MHz": 0.491, "highest_NQR_line_MHz": 0.147}, "Mn3": {"Vzz_1e21_V_per_m2": -0.05, "asymmetry": 0.0, "Vzz_axis": "along c", "isotope": "55Mn", "quadrupole_coupling_size_MHz": 0.376, "highest_NQR_line_MHz": 0.113}, "Cr": {"Vzz_1e21_V_per_m2": 0.04}, "Se1": {"Vzz_1e21_V_per_m2": -12.4, "asymmetry": 0.44}, "Se2": {"Vzz_1e21_V_per_m2": -12.6, "asymmetry": 0.59}}}, "structure": {"cell": {"a": 6.466, "c": 17.298}, "sites": [["Mn", "3a", 0, 0, 0], ["Mn", "3a", 0, 0, 0.1902], ["Mn", "3a", 0, 0, 0.4973], ["Cr", "3a", 0, 0, 0.6874], ["Se", "9b", 0.0046, 0.6944, 0.5941], ["Se", "9b", 0.0213, 0.3516, 0.7594]], "relaxed_in": "r²SCAN", "starting_structure": "a calculated one from the Alexandria database"}, "ground_state": {"method": "r²SCAN", "program": "dft", "energy_above_hull_meV_per_atom": 46, "magnetic_order": "ferromagnetic"}, "notes_on_the_results": {"notes": ["By Löwdin's projections, Mn1's d orbitals hold 5.35 electrons, and dxy + dx²−y² − (dxz + dyz)/2 − dz² is −0.02, with z along the axis of Vzz; Mn2's d orbitals hold 5.34 electrons, and dxy + dx²−y² − (dxz + dyz)/2 − dz² is −0.01, with z along the axis of Vzz; Mn3's d orbitals hold 5.35 electrons, and dxy + dx²−y² − (dxz + dyz)/2 − dz² is −0.02, with z along the axis of Vzz. These counts move charge from anions to cations, so they compare only between sites with like neighbours, and to about 0.03 electron. A positive imbalance makes Vzz more positive, but uneven p orbitals, which aren't counted, often outweigh it.", "At Cr, Se1 and Se2, a coarser mesh of k-points may change the gradient by up to a quarter, or by 0.04 × 10²¹ V/m² where it is small.", "At Cr the asymmetry comes out as 0.00, and 53Cr's coupling and highest NQR line as 0.143 and 0.071 MHz. Only Vzz is given as a value, and it shows only that the gradient is near zero, since in a metal so small a one may be mostly the k-mesh's noise.", "The remaining notes are on the crystal's structure and ground state.", "The Mn ions lie on a symmetry axis and, by a rough count from the net moment, may have their d level partly filled, and no run started from a Jahn–Teller distortion that alternates from ion to ion. So r²SCAN could have missed a gap that needs such a distortion, or an order of the orbitals or charges."]}, "run_times": {"this_property": ["r²SCAN single point with electric field gradients, 2 runs (10 atoms, spin-polarised): 3.3 min (10×10×10 k-mesh) and 5.9 min (2,000 k-points) on 16 vCPUs (Intel Xeon).", "r²SCAN single point (10 atoms, 432 k-points, spin-polarised): 52 s on 16 vCPUs (AMD EPYC).", "Together these used 2.7 vCPU-hours."]}}